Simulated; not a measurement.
{"formula": "V6W5Al", "space_group": "Cmmm", "property": "orbital make-up of the electronic states", "method": {"name": "r²SCAN, with Löwdin's projections of the states", "program": "our DFT code", "known_error": "In our tests on 61 crystals, our DFT code and VASP agreed within 0.05 eV on a centre and 1 point on a share nine times in ten, but another choice of orbitals often changes a share by 10 to 60% of itself, and typically moves a centre by 0.1 eV, or by 0.3 for an early metal's d and 0.7 for a metal's p."}, "notes": ["Our DFT code projects the states on free atoms' orbitals, made orthogonal by Löwdin's method, and our own script averages over energy, so counts and shares are approximate.", "A shell's centre is the mean energy of the middle 80% of its filled states, over all its element's atoms, and its marks are the means around their 10% and 90% points. Its count includes its share of the bonds, so a formally empty shell has one too.", "Energies are from the Fermi level, and states are counted down to −17 eV. A shell may have gaps between its marks, so its centre is a mean and needn't be a level. Weight in a distant band can pull a mark far out, and the centre too.", "Densities of states are of both spins, and are converged to about 5%, except beside narrow peaks and in dips. Those at the Fermi level are averaged over about 0.1 eV, so beside a steep edge they take in its tail.", "The rest of the states lies in shells that aren't named, such as most elements' outer s, or in no orbital, as between the atoms. Most metals' empty p shells aren't projected on, so their neighbours' counts and shares take in part of that weight.", "These states are calculated without spin–orbit coupling, which would split W 5d."], "caution": "The crystal's structure or ground state is in some doubt; see the notes after the results.", "values": {"filled_shells": {"V 3d": {"electrons_per_atom": 3.9, "centre_eV": -1.7, "lower_mark_eV": -3.8, "upper_mark_eV": -0.3}, "W 5d": {"electrons_per_atom": 5.1, "centre_eV": -2.24, "lower_mark_eV": -4.1, "upper_mark_eV": -0.6}, "Al 3p": {"electrons_per_atom": 2.6, "centre_eV": -2.97, "lower_mark_eV": -5.4, "upper_mark_eV": -0.8}}, "states_at_the_fermi_level_per_eV_per_atom": 0.94, "mean_states_per_eV_per_atom_in_ranges_from_the_fermi_level": {"−1.5 to 0 eV": 1.22, "−0.3 to 0 eV": 1.05, "0 to 0.3 eV": 0.65, "0 to 1.5 eV": 0.59}, "shares_at_the_fermi_level_percent": {"V 3d": 55, "W 5d": 29, "Al 3p": 3, "the rest": 14}, "states_at_the_fermi_level_per_eV_per_atom_of_its_element": {"V 3d": 1.02, "W 5d": 0.64, "Al 3p": 0.29}}, "structure": {"cell": {"a": 4.326, "b": 13.058, "c": 6.122}, "sites": [["V", "4k", 0, 0, 0.2419], ["V", "8n", 0, 0.3317, 0.2495], ["W", "2b", 0.5, 0, 0], ["W", "4i", 0, 0.1661, 0], ["W", "4j", 0, 0.163, 0.5], ["Al", "2c", 0.5, 0, 0.5]], "relaxed_in": "r²SCAN", "starting_structure": "a calculated one from the Alexandria database"}, "ground_state": {"method": "r²SCAN", "program": "our DFT code", "energy_above_hull_meV_per_atom": 50, "magnetic_order": "none"}, "notes_on_the_results": {"notes": ["Within 1.5 eV of the Fermi level the density of states, per eV and atom and averaged over about 0.1 eV, is highest (1.56) at −1.10 eV. It stays above half of that from −2.43 to +0.08 eV, which reaches beyond those 1.5 eV. Within 1.5 eV of the Fermi level it is lowest (0.37) at +1.35 eV.", "The remaining notes are on the crystal's structure and ground state.", "Another structure of this formula, one built by analogy with a form of V₆Cr₅Al, in space group Immm, lies 12 meV per atom below the crystal."]}, "run_times": {"this_property": ["Our DFT code, r²SCAN single point with density of states (12 atoms, 486 k-points, 2,816-point k-mesh for the density of states): 31 s on 16 vCPUs (AMD EPYC)."]}}